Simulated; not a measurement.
{"formula": "PtCuSb4", "space_group": "P2_1/c", "property": "Bader charges", "method": {"name": "r²SCAN, with Bader's analysis of the density", "program": "our DFT code", "known_error": "In our tests on over 100 crystals, our DFT code's and VASP's mean charges of an element differed by 0.01 e in the median, and by about 0.3 e at most, in perchlorates, where our DFT code's match a calculation with all the electrons."}, "notes": ["Sites are numbered by element in the order of the structure's list, and are given only where an element's atoms differ by 0.05 e or more.", "A Bader charge is not an oxidation state: in a salt it's usually smaller, and in an alloy it also counts how the atoms share the space.", "Our own script averages the atoms' charges, and gives any maximum of the density on a bond between two like atoms of a non-metal or metalloid to those atoms.", "Electrons between the atoms, as in an electride, count as an atom's unless the density has a maximum there.", "The values leave out spin–orbit coupling."], "structure": {"cell": {"a": 6.469, "b": 6.501, "c": 6.495, "beta": 89.76}, "sites": [["Pt", "2a", 0, 0, 0], ["Cu", "2d", 0.5, 0, 0.5], ["Sb", "4e", 0.1278, 0.1249, 0.6257], ["Sb", "4e", 0.3744, 0.6302, 0.6268]], "relaxed_in": "r²SCAN", "starting_structure": "a calculated one from the Alexandria database"}, "values": {"mean_charges_e": {"Pt": -0.9, "Cu": -0.11, "Sb": 0.25}, "charges_of_unlike_sites_e": {"Sb1": 0.32, "Sb2": 0.19}, "mean_basin_volumes_Å3": {"Pt": 22.8, "Cu": 14.9, "Sb": 24.7}}, "ground_state": {"method": "r²SCAN", "program": "our DFT code", "energy_above_hull_meV_per_atom": 74, "magnetic_order": "none"}, "run_times": {"this_property": ["Our DFT code, r²SCAN single point with Bader charges (12 atoms, 320 k-points): 37 s on 16 vCPUs (Intel Xeon)."]}}